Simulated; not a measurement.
{"formula": "Ni3IrGa4", "space_group": "I4/mmm", "property": "relaxed structure and formation energy", "method": {"name": "r²SCAN", "program": "dft", "known_error": "On magnetic metals in our tests, it missed measured formation enthalpies by 0.08 eV per atom and volumes by 2% on average. Its competing phases and elements may have used any of our builds. Put on one zero, their energies agreed within 0.13 meV per atom in nine of ten, but about one magnetic run in fifty ended in another state."}, "notes": ["A learned potential took the relaxation's first steps, and DFT finished it. No distortion of lower symmetry was looked for, except any that an order of spins or orbitals brings, so the crystal may be unstable against one.", "The values with spin–orbit coupling rest on a further run, with no atom moved and the spins started along c. All the others leave it out.", "The hull is built from a list of measured and predicted phases of these elements, in the same method. Most of those were relaxed by a learned potential and then loosely by DFT, which in a few left the potential's cell as it was.", "In our tests the cohesive energies of 22 transition metals missed by 0.4 eV per atom on average, and a compound carries its elements' errors in proportion.", "The states at the Fermi level are averaged over about 0.1 eV.", "A label such as Ni1 counts that element's sites, in the structure's order.", "The formation energy is relative to ferromagnetic fcc Ni, fcc Ir and α-Ga.", "Our list of phases has no other structure of this formula, so none was compared."], "caution": "Some of these results are doubtful; see the notes after them.", "structure": {"cell": {"a": 3.993, "c": 12.576}, "sites": [["Ni", "2a", 0, 0, 0], ["Ni", "4e", 0, 0, 0.2555], ["Ir", "2b", 0, 0, 0.5], ["Ga", "8g", 0, 0.5, 0.1304]], "relaxed_in": "r²SCAN", "before_relaxation": {"source": "a calculated one from the Alexandria database", "space_group": "I4/mmm", "cell": {"a": 4.063, "c": 12.611}, "sites": [["Ni", "2a", 0, 0, 0], ["Ni", "4e", 0, 0, 0.2556], ["Ir", "2b", 0, 0, 0.5], ["Ga", "8g", 0, 0.5, 0.1298]]}}, "values": {"formation_energy_eV_per_atom": -0.361, "energy_above_hull_meV_per_atom": 68, "cohesive_energy_eV_per_atom": 4.42, "band_gap_eV": 0.0, "states_at_fermi_level_per_eV_per_atom": 0.42, "unenhanced_sommerfeld_coefficient_mJ_per_K2_per_mol_of_atoms": 0.98, "density_g_per_cm3": 10.72, "volume_Å3_per_atom": 12.53, "magnetic_order": "ferromagnetic", "kind_of_order_is_decided_in_this_method": false, "net_moment_μB_per_formula_unit": 0.41, "formation_energy_with_spin_orbit_eV_per_atom": -0.355, "band_gap_with_spin_orbit_eV": 0.0, "dimensions_of_bonding": 3, "is_polar": false, "nearest_neighbours_Å": {"Ni–Ga": 2.46, "Ir–Ga": 2.58}, "neighbours": {"Ni1": "8 Ga at 2.58 Å and 4 Ir at 2.82 Å", "Ni2": "8 Ga (4 at 2.46 and 4 at 2.54 Å) and 4 Ni at 2.83 Å", "Ir": "8 Ga at 2.58 Å and 4 Ni at 2.82 Å", "Ga": "6 Ni (2 at 2.46, 2 at 2.54 and 2 at 2.58 Å), 2 Ir at 2.58 Å and 4 Ga at 2.82 Å"}, "shortest_distances_of_other_pairs_Å": {"Ir–Ir": 3.99}, "lowest_mixture_of_other_formulas": [{"formula": "Ni13Ga9", "space_group": "C2/m", "share_of_atoms": 0.458, "formation_energy_eV_per_atom": -0.376, "structure_is_from": "the Materials Project"}, {"formula": "Ir3Ga5", "space_group": "P-4n2", "share_of_atoms": 0.333, "formation_energy_eV_per_atom": -0.517, "structure_is_from": "the Materials Project"}, {"formula": "NiGa", "space_group": "P6/mmm", "share_of_atoms": 0.208, "formation_energy_eV_per_atom": -0.402, "structure_is_by_analogy": true}], "energy_above_that_mixture_meV_per_atom": 68}, "notes_on_the_results": {"notes": ["Another state ties with parallel spins, which are shown by convention.", "The NiGa in the mixture lies 41 meV per atom below a measured form, which is in space group Pm-3m (COD 1523760).", "The magnetic order is undecided, since the lowest states are too close to rank with confidence. DFT often gives a metal weak moments that the real one lacks, so this one's may not be real.", "Its states at the Fermi level have no value with spin–orbit coupling, since the ground state and the further runs with it and without it don't all have the same net moment, which may or may not be the coupling's doing."]}, "run_times": {"relaxation_and_ground_state": ["The learned potential PET-OMat, first guess at the structure, which DFT may not use (8 atoms): 10 s on 4 vCPUs (AMD EPYC).", "r²SCAN single point, 8 runs: from 9 s (8 atoms, 100 k-points, spin-polarised) to 30 s (16 atoms, 196 k-points, spin-polarised, light settings) on 4 vCPUs (AMD EPYC), summing to 2.2 min.", "r²SCAN single point, 2 runs (16 atoms, spin-polarised): 12 s (200 k-points, light settings) and 15 s (486 k-points) on 16 vCPUs (AMD EPYC).", "r²SCAN relaxation, 3 runs (spin-polarised): from 12 s (8 atoms, 400 k-points, 6 steps) to 26 s (16 atoms, 486 k-points, 5 steps) on 16 vCPUs (AMD EPYC), summing to 53 s.", "r²SCAN single point, 2 runs (16 atoms, spin-polarised): 52 s (288 k-points, light settings) and 1.7 min (486 k-points) on 16 vCPUs (AMD EPYC).", "r²SCAN relaxation (16 atoms, 486 k-points, spin-polarised, 4 steps): 4.8 min on 16 vCPUs (AMD EPYC).", "r²SCAN single point with band energies (8 atoms, 972 k-points, bands at 210 k-points, spin-polarised): 17 s on 16 vCPUs (AMD EPYC).", "r²SCAN single point with density of states (8 atoms, 243 k-points, 1,944-point k-mesh for the density of states, spin-polarised): 12 s on 16 vCPUs (AMD EPYC).", "r²SCAN+SOC single point with density of states (8 atoms, 243 k-points, 1,944-point k-mesh for the density of states): 28 s on 16 vCPUs (AMD EPYC).", "Together these used 2.7 vCPU-hours."]}}